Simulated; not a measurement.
{"formula": "Na3Ag3MgBr8", "space_group": "R-3m", "property": "Bader charges", "method": {"name": "r²SCAN+rVV10, with Bader's analysis of the density", "program": "our DFT code", "known_error": "In our tests on over 100 crystals, our DFT code's and VASP's mean charges of an element differed by 0.01 e in the median, and by about 0.3 e at most, in perchlorates, where our DFT code's match a calculation with all the electrons."}, "notes": ["Sites are numbered by element in the order of the structure's list, and are given only where an element's atoms differ by 0.05 e or more.", "A Bader charge is not an oxidation state: in a salt it's usually smaller, and in an alloy it also counts how the atoms share the space.", "Our own script averages the atoms' charges, and gives any maximum of the density on a bond between two like atoms of a non-metal or metalloid to those atoms.", "The remaining notes are on the crystal's structure and ground state.", "r²SCAN+rVV10 puts Cu's and Ag's filled d levels too high, so such a compound's gap is typically 1 to 2 eV too narrow, and can close."], "values": {"mean_charges_e": {"Na": 0.87, "Ag": 0.54, "Mg": 1.71, "Br": -0.74}, "charges_of_unlike_sites_e": {"Br1": -0.7, "Br2": -0.76}, "mean_basin_volumes_Å3": {"Na": 9.3, "Ag": 20.1, "Mg": 6.1, "Br": 36.1}}, "structure": {"cell": {"a": 8.159, "c": 20.167}, "sites": [["Na", "9d", 0.5, 0, 0.5], ["Ag", "9e", 0.5, 0, 0], ["Mg", "3a", 0, 0, 0], ["Br", "6c", 0, 0, 0.2523], ["Br", "18h", 0.157, 0.843, 0.0768]], "relaxed_in": "r²SCAN+rVV10", "starting_structure": "a calculated one from the Alexandria database"}, "ground_state": {"method": "r²SCAN+rVV10", "program": "our DFT code", "energy_above_hull_meV_per_atom": 20, "magnetic_order": "none"}, "notes_on_the_results": {"notes": ["The remaining notes are on the crystal's structure and ground state.", "The crystal's relaxation began in space group C2/m with 15 atoms in the primitive cell, and ended within 0.03 Å of the higher symmetry of space group R-3m."]}, "run_times": {"this_property": ["Our DFT code, r²SCAN+rVV10 single point with Bader charges (15 atoms, 5×5×5 k-mesh): 19 s on 16 vCPUs (Intel Xeon)."]}}